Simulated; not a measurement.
{"formula": "Y2RuAg", "space_group": "P4/mmm", "property": "optical response and colour of a metal", "method": {"name": "r²SCAN", "program": "dft", "known_error": "In our tests on 21 metals, its reflectance near 633 nm missed the measured one by 4 percentage points in the median, but by 19 to 28 in copper, TiN and AuAl₂, and in an earlier test by 38 in VN."}, "notes": ["The spectrum is that of independent particles, without local fields or spin–orbit coupling. The free electrons' damping isn't calculated, but taken as 0.1 eV. The transitions between bands are smeared by 0.1 eV, and their lifetimes, which would smooth peaks and dips, are left out.", "A reflectance is a flat surface's at normal incidence, and the colour is that of its mirror reflection in daylight. They and ε are means over polarisations. The film is free-standing and has that mean ε, and the sunlight is AM1.5G. The sphere is far smaller than the wavelength, and a value for a range is a mean over photon energy.", "r²SCAN puts the filled d bands of Ag too high, so any transitions from them begin too low, in a true metal by some tenths of an eV.", "The lowest plasmon is taken as the first energy at which ε₁ rises through zero with an ε₂ under 2, or under 5 if that zero is sharp. The strongest peak of energy loss can lie far higher. Over 8 eV ε₁ often grazes zero, so the plasmon can be many eV wide, and another zero could have counted. Its energy hasn't been tested against measurement."], "caution": "The crystal's structure or ground state is in some doubt; see the notes after the results.", "values": {"unscreened_plasma_energy_of_free_electrons_eV": 4.8, "least_unscreened_plasma_energy_over_polarisations_eV": 4.21, "polarisation_of_plasmon_and_onset": "along c", "lowest_plasmon_eV": 11.57, "interband_onset_eV": null, "reflectance_percent": {"450 nm": 45, "550 nm": 51, "633 nm": 53, "650 nm": 54}, "permittivity_at_633_nm": {"ε1": -2.4, "ε2": 15}, "interband_ε2": {"0.5 eV": 15, "0.75 eV": 21, "1 eV": 37, "1.25 eV": 33, "1.5 eV": 19, "2 eV": 14, "3 eV": 9.2, "5 eV": 7.7}, "plasmonic_quality_−ε1/ε2_at_633_nm": 0.16, "colour_CIELAB": {"L*": 77, "a*": 0, "b*": 6, "C*": 6}, "sunlight_absorbed_by_an_opaque_piece_percent": 42, "daylight_through_a_10_nm_film_percent": 32, "width_of_hyperbolic_range_eV": 0.0, "absorption_of_a_small_sphere_in_water_um2_per_um3": {"400 to 700 nm": 21, "700 to 1350 nm": 5.7}, "mean_interband_ε2_from_800_to_2500_nm": 26}, "structure": {"cell": {"a": 3.438, "c": 7.36}, "sites": [["Y", "2g", 0, 0, 0.2248], ["Ru", "1c", 0.5, 0.5, 0], ["Ag", "1d", 0.5, 0.5, 0.5]], "relaxed_in": "r²SCAN", "starting_structure": "a calculated one from the Open Quantum Materials Database"}, "ground_state": {"method": "r²SCAN", "program": "dft", "energy_above_hull_meV_per_atom": 0, "magnetic_order": "none"}, "notes_on_the_results": {"notes": ["The free electrons' plasma energy is 4.80 eV (4.2 across c and 5.8 along c). The plasmon is given for light polarised along c, where the crystal conducts best. That polarisation's ε₁ first rises through zero at 2.76 eV, but with an ε₂ of 5.9 that is too damped to count as a plasmon. The lowest zero that is sharp, or has little loss, is the plasmon at 11.57 eV.", "Up to 8 eV, the mean ε₂ of the transitions between bands has local peaks of 41 at 1.1 eV and 11 at 3.8 eV. For light polarised along c, the ε₂ of the transitions between bands is already over 1 at 0.3 eV, the lowest energy that is looked at, so no onset is given. A clear window, in which it stays under 1 just above the plasmon, is looked for only where the plasmon lies under 5 eV.", "At 633 nm, depending on the polarisation, it reflects 51% across c and 58% along c, a contrast of 6 points by the unrounded values.", "The absorption of a small sphere of it in water has no strong, clear peak between 0.5 and 5 eV, but rises to 66 μm² per μm³ by 5 eV. The sphere's plasmon needs ε₁ near −3.5 and a small ε₂.", "From 2.77 eV to 3.40 eV, ε₁ is negative for one polarisation and positive for another, and that is the widest of several such stretches. But to count as hyperbolic it has to be larger in size than ε₂ in both, and no such range is 0.05 eV wide. Within that stretch it comes nearest at 3.00 eV, where ε is −2.8 + 11i across c and 2.9 + 6.1i along c.", "The remaining notes are on the crystal's structure and ground state.", "Learned potentials relaxed some other structures of this formula and put them higher, and DFT didn't calculate them, so one may still be lower."]}, "run_times": {"this_property": ["r²SCAN single point with independent-particle optics (4 atoms, 648 k-points, 41 empty bands, k·p interpolation between the k-points): 5.6 min on 4 vCPUs (AMD EPYC)."]}}